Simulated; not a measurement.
{"formula": "AgBiSCl2", "space_group": "Cmcm", "property": "point defect", "of": {"defect": "Ag on Bi's site"}, "method": {"name": "DD-RSH-CAM supercell at one k-point, with the atoms held where r²SCAN left them after a search in PBEsol, and corrected for its size", "program": "VASP 6.6.1, with our DFT code for the band gap and the permittivities, and pydefect 0.10.1 for the correction"}, "notes": ["Each charge's spin was chosen at a k-point that splits degenerate levels, and in PBEsol unless another came close there, so a higher one may be the true one. Only the nearest neighbours are listed, so longer bonds may be left out.", "The remaining notes are on the crystal's structure and ground state.", "r²SCAN puts Cu's and Ag's filled d levels too high, so such a compound's gap is typically 1 to 2 eV too narrow, and can close.", "With spin–orbit coupling a gap in r²SCAN is usually too narrow, so it needn't be nearer the real one than the gap without."], "caution": "Some of these results are doubtful; see the notes after them.", "values": {"host_band_gap_eV": 2.52, "stable_charges": [0, -1, -2], "further_charges_may_be_stable": true, "transition_levels": [{"charges": "0/-1", "above_valence_band_eV": 0.0, "below_conduction_band_eV": 2.52, "kind": "shallow acceptor"}, {"charges": "-1/-2", "above_valence_band_eV": 0.03, "below_conduction_band_eV": 2.49, "kind": "shallow acceptor"}]}, "structure": {"cell": {"a": 4.022, "b": 13.846, "c": 8.741}, "sites": [["Ag", "4a", 0, 0, 0], ["Bi", "4c", 0, 0.2911, 0.25], ["S", "4c", 0, 0.9186, 0.25], ["Cl", "8f", 0, 0.3427, 0.5614]], "relaxed_in": "r²SCAN", "starting_structure": "a measured one from the Crystallography Open Database"}, "ground_state": {"method": "r²SCAN", "program": "our DFT code", "energy_above_hull_meV_per_atom": 0, "magnetic_order": "none"}, "notes_on_the_results": {"notes": ["Charges from 0 to −4 were calculated, in a supercell of 50 atoms whose images lie 11.3 Å apart. There, at one mean-value k-point, away from Γ, VASP relaxed 16 defect structures with PBEsol, and then, with r²SCAN, the best at each charge that the defect held. A relaxation stops, often at its first step in the second functional, once it is predicted to gain under 4 meV more in the first or 8 meV in the second, and that gain is counted. One that runs out of steps may have up to 50 meV left. The size correction (after Kumagai and Oba) uses a static permittivity taken as 14 to 166 by axis. In our DFT code's perturbation theory with r²SCAN a polar vibration is too near zero in frequency to fix the permittivity, and that vibration is taken as real and very soft.", "VASP then ran DD-RSH-CAM on four of the defect's structures and on the perfect cell, with the atoms held. Those are the states that were stable in r²SCAN or might become so, with any other spin that lay lowest in PBEsol but that neither of the two could hold, and the hybrid hasn't tested any other charge. The valence-band top is the perfect cell's highest level, moved by r²SCAN's step from its k-point to the true top, and the gap of 2.5 eV is DD-RSH-CAM's by our DFT code. These values leave out spin–orbit coupling, which narrows the ground state's gap by 0.39 eV. DD-RSH-CAM's share of exact exchange falls from 100% at short range to 16% at long range, which is the inverse of the crystal's electronic permittivity, and is half way between at 0.4 Å.", "As the Fermi level rises through the gap, the defect's charge goes from 0 to −1, then −2. (0/−1) is shallow: no deeper state of its hole was found, and a hydrogen-like model with a calculated band mass of 0.92 free-electron masses binds it by under 0.01 eV. (−1/−2) is shallow: no deeper state of its hole was found, and a hydrogen-like model with a calculated band mass of 0.92 free-electron masses binds it by roughly 0.027 eV. No positive state was found to be stable in the gap.", "Counting from the valence-band top, the study from r²SCAN's energies, in HSE06's gap of 2.0 eV, has (0/−1) shallow, under 0.01 eV from the valence-band top by a hydrogen-like model; (−1/−2) shallow, about 0.027 eV from the valence-band top by a hydrogen-like model.", "At a charge of −2, it has 2 S at 2.42 Å and 2 Cl at 2.95 to 2.98 Å, where Bi had 2 S at 2.68 Å and 6 Cl at 2.81 to 3.19 Å (of which 4 Cl are now 4.15 to 4.19 Å away), and lies 1.3 Å off the site.", "In DD-RSH-CAM some of the charge is in a band at a charge of −1, so that state is left out.", "At a charge of −4 at least one starting structure didn't settle, or rearranged the whole cell, and is left out. Where Ag has a partly filled d or f shell, its levels are less sure, since its structures and spins come from semilocal functionals, and a hybrid too can misplace such a shell. No run was made at a positive charge, since the search stops where PBEsol shows no level of the defect's own for more holes, so such a state isn't ruled out.", "These further numbers aren't settled. A state at a charge of −1 isn't counted, since some of the charge is in a band. If it is counted, then by DD-RSH-CAM's own states, at −1, −2, −3 and −4, (−1/−2) lies 0.17 eV above the valence-band top. The energy of so spread a hole depends on the cell. At its one k-point, the perfect crystal's highest filled level lies 0.09 eV below the valence-band top, and the hole gains up to 0.27 eV by exchange with itself.", "A shallow level's depth isn't the hybrid's own, since the model takes its mass and permittivity from the study in r²SCAN. In the study in r²SCAN, one hole traps itself in the perfect crystal by perhaps 0.19 eV, which is more than a shallow level here binds it. So it may trap itself beside the defect too, and that level be deeper."], "on_the_method": {"known_error": "This sort of defect wasn't checked systematically, but donors' levels deeper than 0.1 eV were 0.4 eV from measured ones on average, and anion vacancies' 0.2 eV."}}, "run_times": {"this_property": ["Our DFT code, r²SCAN DFPT permittivity and Born charges with their ground state (10 atoms, 120 k-points, further k-points of its own for the field's response): 34 s on 16 vCPUs (AMD EPYC).", "Our DFT code, RPA@r²SCAN dielectric matrix at one q-point with its ground state (10 atoms, 3 k-points, 1,015 empty bands, 150 eV screening cutoff): 24 s on 16 vCPUs (Intel Xeon).", "Our DFT code, DD-RSH-CAM single point (10 atoms, 81 k-points): 56 s on 16 vCPUs (AMD EPYC).", "Our DFT code, DD-RSH-CAM's screened stand-in single point with band energies (10 atoms, 81 k-points, bands at 2 k-points): 68 s on 16 vCPUs (AMD EPYC).", "Our DFT code, r²SCAN single point, 2 runs (10 atoms): 8 s (40 k-points) and 18 s (162 k-points) on 4 vCPUs (AMD EPYC).", "Our DFT code, HSE06 single point with band energies (10 atoms, 81 k-points, bands at 2 k-points): 68 s on 16 vCPUs (AMD EPYC).", "Our DFT code, r²SCAN single point with band energies (10 atoms, 96 k-points, bands at 4 k-points): 12 s on 4 vCPUs (Intel Xeon).", "Our DFT code, r²SCAN DFPT Γ-point phonons, permittivity and Born charges with their ground state (10 atoms, 120 k-points, further k-points of its own for the field's response): 61 s on 16 vCPUs (AMD EPYC).", "Our DFT code, r²SCAN DFPT Γ-point phonons with their ground state (10 atoms, 400 k-points): 73 s on 16 vCPUs (AMD EPYC).", "pydefect, finite-size charge corrections, 20 runs: 2 to 3 s each on 4 vCPUs, summing to 49 s.", "Its runs, timed or not, include those on the perfect crystal, and the semilocal search for the defect's structures."]}}